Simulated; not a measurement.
{"formula": "Sr4Pt", "space_group": "Cmce", "property": "relaxed structure and formation energy", "method": {"name": "r²SCAN+rVV10", "program": "our DFT code", "known_error": "On layered crystals in our tests, it missed measured formation enthalpies by 0.08 eV per atom and volumes by 1.9% on average. Its competing phases and elements may have used any of our builds. Put on one zero, their energies agreed within 0.13 meV per atom in nine of ten, but about one magnetic run in fifty ended in another state."}, "notes": ["A learned potential took the relaxation's first steps, and DFT finished it. No distortion of lower symmetry was looked for, except any that an order of spins or orbitals brings, so the crystal may be unstable against one.", "The values with spin–orbit coupling rest on a further run, with no atom moved. All the others leave it out. In our tests on six compounds, our DFT code and VASP differed by 0.01 eV per atom on average in the coupling's effect on the formation energy.", "The hull is built from a list of measured and predicted phases of these elements, in the same method. Most of those were relaxed by a learned potential and then loosely by DFT, which in a few left the potential's cell as it was.", "In our tests the cohesive energies of 22 transition metals missed by 0.4 eV per atom on average, and a compound carries its elements' errors in proportion.", "The states at the Fermi level are averaged over about 0.1 eV.", "A label such as Sr1 counts that element's sites, in the structure's order."], "caution": "Some of these results are doubtful; see the notes after them.", "structure": {"cell": {"a": 8.503, "b": 14.991, "c": 7.077}, "sites": [["Sr", "8e", 0.25, 0.0782, 0.25], ["Sr", "8f", 0, 0.1648, 0.7724], ["Pt", "4a", 0, 0, 0]], "relaxed_in": "r²SCAN+rVV10", "before_relaxation": {"source": "a calculated one from the Alexandria database", "space_group": "Cmce", "cell": {"a": 8.552, "b": 14.999, "c": 7.077}, "sites": [["Sr", "8e", 0.25, 0.0801, 0.25], ["Sr", "8f", 0, 0.1648, 0.7678], ["Pt", "4a", 0, 0, 0]]}}, "values": {"formation_energy_eV_per_atom": -0.433, "energy_above_hull_meV_per_atom": 1, "cohesive_energy_eV_per_atom": 3.21, "band_gap_eV": 0.0, "states_at_fermi_level_per_eV_per_atom": 0.64, "unenhanced_sommerfeld_coefficient_mJ_per_K2_per_mol_of_atoms": 1.51, "density_g_per_cm3": 4.02, "volume_Å3_per_atom": 45.11, "magnetic_order": "none", "formation_energy_with_spin_orbit_eV_per_atom": -0.405, "band_gap_with_spin_orbit_eV": 0.0, "states_at_fermi_level_with_spin_orbit_per_eV_per_atom": 0.65, "dimensions_of_bonding": 2, "is_polar": false, "nearest_neighbours_Å": {"Sr–Pt": 2.95}, "neighbours": {"Sr1": "2 Pt at 3.00 Å (134° apart)", "Sr2": "1 Pt at 2.95 Å", "Pt": "6 Sr (2 at 2.95 and 4 at 3.00 Å) [octahedron]"}, "lowest_mixture_of_other_formulas": [{"formula": "Sr6Pt", "space_group": "Pnma", "share_of_atoms": 0.636, "formation_energy_eV_per_atom": -0.323, "structure_is_from": "Alexandria"}, {"formula": "Sr7Pt3", "space_group": "Pnma", "share_of_atoms": 0.364, "formation_energy_eV_per_atom": -0.628, "structure_is_from": "the Materials Project"}], "energy_above_that_mixture_meV_per_atom": 1}, "notes_on_the_results": {"notes": ["The strongest bonds, judged by their lengths, form layers, and the shortest contact between those is Sr–Sr at 4.36 Å.", "The formation energy is relative to fcc Sr (ferromagnetic in r²SCAN+rVV10, unlike the real metal; the moments lower that metal by about 8 meV per Sr atom) and fcc Pt.", "Learned potentials relaxed some other structures of this formula and put them higher, and DFT didn't calculate them. The nearest is in space group Fd-3m, and is estimated to lie about 315 meV per atom higher.", "The relaxed crystal is itself among the listed phases, one from Alexandria.", "No moments survive from a start with parallel spins. The first, coarse run had moments, which died in the relaxation.", "The Sr–Sr contact of 4.36 Å isn't counted as a bond, but is at most 5% longer than the bonds in Sr metal, so the crystal's bonding may well be three-dimensional after all."]}, "run_times": {"relaxation_and_ground_state": ["The learned potential PET-MAD, first guess at the structure, which DFT may not use (10 atoms): 8 s on 4 vCPUs (AMD EPYC).", "Our DFT code, r²SCAN+rVV10 single point, 3 runs (10 atoms): from 11 s (80 k-points, light settings) to 75 s (80 k-points, spin-polarised, light settings) on 4 vCPUs, summing to 1.9 min.", "Our DFT code, r²SCAN+rVV10 relaxation (10 atoms, 90 k-points, spin-polarised, 5 steps): 5 s on one H100 GPU.", "Our DFT code, r²SCAN+rVV10 relaxation (10 atoms, 192 k-points, 2 steps): 8 s on 16 vCPUs (AMD EPYC).", "Our DFT code, r²SCAN+rVV10 single point with band energies (10 atoms, 96 k-points, bands at 114 k-points): 3 s on one H100 GPU.", "Our DFT code, r²SCAN+rVV10 single point with density of states (10 atoms, 48 k-points, 384-point k-mesh for the density of states): 26 s on 4 vCPUs (Intel Xeon 6975P-C).", "Our DFT code, r²SCAN+rVV10+SOC single point with density of states (10 atoms, 48 k-points, 384-point k-mesh for the density of states): 34 s on 16 vCPUs (Intel Xeon).", "Together these used 21 vCPU-minutes and 8 s of an H100."]}}